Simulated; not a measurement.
{"formula": "Ba2SrY2Cu2PtO10", "space_group": "C2/m", "property": "band gap", "method": {"name": "HSE06, without phonons or spin–orbit coupling, but for the values that name the coupling", "program": "dft", "known_error": "In our tests on nine magnetic oxides of copper, HSE06's gap was always wider than the measured one, by 1.4 eV on average."}, "notes": ["HSE06's band edges were sought on its k-mesh, at points where the ground state's bands lie at or near their edges, and where its own levels pointed to a narrower gap. So a place that symmetry doesn't fix is usually taken from those bands, and is only rough.", "Excitations within a partly filled d shell can absorb light far below this gap.", "That is with the moments along c, and is only an estimate, since a magnet's band edges may be other states in the two methods.", "Coordinates of k are in the reciprocal axes of the conventional cell.", "The remaining notes are on the crystal's structure and ground state.", "r²SCAN can choose the wrong magnetic order, or give one to a crystal that really has none."], "structure": {"cell": {"a": 12.426, "b": 5.737, "c": 7.34, "beta": 105.43}, "sites": [["Ba", "4i", 0.1502, 0, 0.5282], ["Sr", "2a", 0, 0, 0], ["Y", "4i", 0.3099, 0, 0.1253], ["Cu", "4i", 0.4148, 0, 0.8053], ["Pt", "2d", 0, 0.5, 0.5], ["O", "4i", 0.3332, 0, 0.4518], ["O", "8j", 0.0187, 0.2754, 0.7211], ["O", "8j", 0.1755, 0.2637, 0.1205]], "relaxed_in": "r²SCAN", "starting_structure": "a calculated one from the Materials Project"}, "values": {"band_gap_eV": 3.55, "gap_type": "indirect", "valence_top_at": "Γ", "conduction_bottom_at": "near k = (0, 0.61, 0)", "least_direct_gap_eV": 3.68, "least_direct_gap_at": "Γ", "band_gap_with_spin_orbit_eV": 3.54, "sizes_of_the_largest_moments_within_atomic_spheres_μB": {"Cu": 0.7}}, "ground_state": {"method": "r²SCAN", "program": "dft", "energy_above_hull_meV_per_atom": 0, "band_gap_eV": 1.5, "band_gap_with_spin_orbit_eV": 1.49, "magnetic_order": "antiferromagnetic"}, "notes_on_the_results": {"notes": ["The gap with spin–orbit coupling is HSE06's, less the 0.01 eV that the coupling takes from the gap in r²SCAN on this structure."]}, "run_times": {"this_property": ["HSE06 single point with band energies (18 atoms, 30 k-points, bands at 5 k-points, spin-polarised): 98 s on 16 vCPUs (AMD EPYC)."]}}